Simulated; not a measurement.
{"formula": "ZnO", "space_group": "F-43m", "property": "Raman spectrum", "method": {"name": "harmonic modes at Γ, from force constants, Born charges and Raman tensors by perturbation theory in r²SCAN, with Placzek's formula for a powder's areas at 532 nm and 300 K, off resonance", "program": "The DFT code for the Raman tensors for the vibrations, the Born charges and the permittivity for the crystal's structure, with our own scripts for the modes, their symmetries and their areas", "known_error": "In our tests on 40 insulators, half of 110 measured Raman lines were met within 1.4%, and nine in ten within 7%; the line of largest area was the one that is measured strongest in 8 of 10 crystals (whose spectra we took from memory), and no efficiency was set against a measured one."}, "notes": ["The remaining notes are on the crystal's structure and ground state.", "A real form can lie above another if it is made at high pressure or temperature. DFT can also misrank two forms, as r²SCAN puts rutile above anatase, and hcp Co above bcc.", "The gap of an oxide of Zn, Cd, In or tetravalent Sn in r²SCAN is often half the real one."], "caution": "Some of these results are doubtful; see the notes after them.", "structure": {"cell": {"a": 4.553}, "sites": [["Zn", "4a", 0, 0, 0], ["O", "4c", 0.25, 0.25, 0.25]], "relaxed_in": "r²SCAN", "starting_structure": "a calculated one from the Materials Project"}, "values": {"lines_allowed_by_symmetry": 1, "strongest_line_cm-1": 390, "strongest_line_percent_of_area": 100, "strongest_line_efficiency_1e-9_per_cm_per_sr": 6.2, "total_efficiency_1e-9_per_cm_per_sr": 6.2, "lines": [{"frequency_cm-1": 390, "symmetry": "T2", "area_percent_of_strongest": 100, "kinetic_energy_and_motion": "O 80%, Zn 20%"}], "optical_modes_by_where_symmetry_allows_them": {"Raman and infrared": "T2"}, "mean_electronic_permittivity": 4.51}, "measured": ["Measured on ZnO (wurtzite, P63mc): electronic permittivity 3.75.", "Measured on ZnO (P63mc): electronic permittivity 3.76."], "ground_state": {"method": "r²SCAN", "program": "dft", "energy_above_hull_meV_per_atom": 9, "magnetic_order": "none"}, "notes_on_the_results": {"notes": ["With a least direct gap of only 1.13 eV in r²SCAN, the Raman strengths are rough, and in our test a gap of 1.2 eV gave ZnO the wrong strongest line. They grow fast as a gap narrows, so any error in the gap shows in them, and a laser of 2.33 eV that is near the real gap, or above it, gives other strengths, by resonance.", "Polar modes are given at their transverse frequencies, with only the Raman area that is scattered within about 15 cm⁻¹ of those. Their longitudinal and oblique waves scatter at other frequencies, up to 559 cm⁻¹, and are left out of the lines, the total and the shares.", "A separate calculation of its harmonic spectrum, by frozen waves, found no imaginary mode at its own wavevectors.", "The structure was relaxed with older ones. The vibrations, the Born charges and the permittivity have the older ones too.", "The remaining notes are on the crystal's structure and ground state.", "The crystal lies 9 meV per atom above another structure of this formula, a measured one (COD 2300450) in space group P6_3mc."]}, "run_times": {"this_property": ["r²SCAN DFPT Γ-point phonons, permittivity and Born charges with their ground state (2 atoms, 10×10×10 k-mesh, further k-points of its own for the field's response): 13 s on 4 vCPUs (AMD EPYC).", "r²SCAN DFPT Raman tensors and χ⁽²⁾ with their ground state (2 atoms, 7×7×7 k-mesh, further k-points of its own for the field's response): 34 s on 16 vCPUs (Intel Xeon).", "Together these used 9.9 vCPU-minutes."]}}